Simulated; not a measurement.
{"formula": "La2Cu4Sn3Ge", "space_group": "P-4m2", "property": "orbital make-up of the electronic states", "method": {"name": "r²SCAN, with Löwdin's projections of the states", "program": "our DFT code", "known_error": "In our tests on 61 crystals, our DFT code and VASP agreed within 0.05 eV on a centre and 1 point on a share nine times in ten, but another choice of orbitals often changes a share by 10 to 60% of itself, and typically moves a centre by 0.1 eV, or by 0.3 for an early metal's d and 0.7 for a metal's p."}, "notes": ["Our DFT code projects the states on free atoms' orbitals, made orthogonal by Löwdin's method, and our own script averages over energy, so counts and shares are approximate.", "A shell's centre is the mean energy of the middle 80% of its filled states, over all its element's atoms, and its marks are the means around their 10% and 90% points. Its count includes its share of the bonds, so a formally empty shell has one too.", "Energies are from the Fermi level, and states are counted down to −12 eV, or −17 for La 5d, Sn 5s, Sn 5p, Ge 4s and Ge 4p. A shell may have gaps between its marks, so its centre is a mean and needn't be a level. Weight in a distant band can pull a mark far out, and the centre too.", "Densities of states are of both spins, and are converged to about 5%, except beside narrow peaks and in dips. Those at the Fermi level are averaged over about 0.1 eV, so beside a steep edge they take in its tail.", "The rest of the states lies in shells that aren't named, such as most elements' outer s, or in no orbital, as between the atoms. Most metals' empty p shells aren't projected on, so their neighbours' counts and shares take in part of that weight.", "The d shell of La is wide enough to take in part of the neighbours' states, so its weight in the filled states and at the Fermi level can be too high.", "The f shell of La is empty in the free atom, so its count is mixed in from other states, and its weight in the filled states and at the Fermi level depends much on the projection.", "These states are calculated without spin–orbit coupling, which would split Sn 5p."], "values": {"filled_shells": {"La 5d": {"electrons_per_atom": 2.3, "centre_eV": -2.35, "lower_mark_eV": -7.1, "upper_mark_eV": -0.4}, "La 4f": {"electrons_per_atom": 0.2, "centre_eV": -1.64, "lower_mark_eV": -4.8, "upper_mark_eV": -0.2}, "Cu 3d": {"electrons_per_atom": 9.7, "centre_eV": -3.3, "lower_mark_eV": -4.1, "upper_mark_eV": -2.4}, "Sn 5s": {"electrons_per_atom": 1.4, "centre_eV": -7.63, "lower_mark_eV": -9.3, "upper_mark_eV": -2.8}, "Sn 5p": {"electrons_per_atom": 3.1, "centre_eV": -2.74, "lower_mark_eV": -5.4, "upper_mark_eV": -0.6}, "Ge 4s": {"electrons_per_atom": 1.6, "centre_eV": -8.34, "lower_mark_eV": -10.5, "upper_mark_eV": -2.4}, "Ge 4p": {"electrons_per_atom": 2.9, "centre_eV": -3.06, "lower_mark_eV": -6.6, "upper_mark_eV": -0.8}}, "states_at_the_fermi_level_per_eV_per_atom": 0.35, "mean_states_per_eV_per_atom_in_ranges_from_the_fermi_level": {"−1.5 to 0 eV": 0.53, "−0.3 to 0 eV": 0.4, "0 to 0.3 eV": 0.33, "0 to 1.5 eV": 0.29}, "shares_at_the_fermi_level_percent": {"Sn 5p": 33, "La 5d": 28, "Cu 3d": 13, "Ge 4p": 9, "La 4f": 5, "Sn 5s": 3, "Ge 4s": 2, "the rest": 7}, "states_at_the_fermi_level_per_eV_per_atom_of_its_element": {"La 5d": 0.5, "La 4f": 0.095, "Cu 3d": 0.12, "Sn 5s": 0.032, "Sn 5p": 0.39, "Ge 4s": 0.062, "Ge 4p": 0.32}}, "structure": {"cell": {"a": 4.46, "c": 10.405}, "sites": [["La", "2g", 0, 0.5, 0.2497], ["Cu", "1a", 0, 0, 0], ["Cu", "1b", 0.5, 0.5, 0], ["Cu", "2g", 0, 0.5, 0.6237], ["Sn", "1c", 0.5, 0.5, 0.5], ["Sn", "2g", 0, 0.5, 0.8707], ["Ge", "1d", 0, 0, 0.5]], "relaxed_in": "r²SCAN", "starting_structure": "a calculated one from the Alexandria database"}, "ground_state": {"method": "r²SCAN", "program": "our DFT code", "energy_above_hull_meV_per_atom": 31, "magnetic_order": "none"}, "notes_on_the_results": {"notes": ["Within 1.5 eV of the Fermi level the density of states, per eV and atom and averaged over about 0.1 eV, is highest (0.71) at −1.35 eV. Within 1.5 eV of the Fermi level it is lowest (0.21) at +0.50 eV."]}, "run_times": {"this_property": ["Our DFT code, r²SCAN single point with density of states (10 atoms, 256 k-points, 1,575-point k-mesh for the density of states): 38 s on 16 vCPUs (AMD EPYC)."]}}